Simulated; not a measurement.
{"material": "amorphous Al₂O₃", "defect": "P in place of Al", "method": "These results are calculated by density functional theory, in the hybrid HSE06 unless a key names another functional. The film is modelled by 6 periodic cells, with no surface, which were chosen from 8 for a low energy and a wide gap. First the learned potential PET-MAD-S 1.6 quenched them from the melt at about 60 K/ps, with springs to keep hot anions from pairing. r²SCAN then aged each by keeping whichever of over 100 local disturbances lowered it, and r²SCAN+rVV10 relaxed it to zero stress. Plain r²SCAN then relaxed its atoms once more. Each site is a random Al atom of a cell. The film only relaxes about the defect, and isn't melted or annealed with it, so an impurity that was there during growth may be bonded otherwise. Our plane-wave PAW DFT code relaxed each charge at fixed volume and spin, first in r²SCAN (500 eV) from distorted starts and from the neighbouring charges' structures, and then in HSE06 (450 eV) from the best of those, at the k-point (¼, ¼, ¼), with Γ too for the band edges. Spin–orbit coupling and zero-point motion are left out. Charged cells have Kumagai and Oba's correction, and vertical levels that of Gake et al., both in our own code, with the film's dielectric constants from perturbation theory in r²SCAN, at Γ in one to three of its cells.", "known_error": "In our tests, mostly on vacancies, H and main-group guests in oxides and nitrides, a site's thermodynamic level in HSE06 moved by 0.05 eV in VASP at the same structures (root mean square), by 0.2 in a cell four times as large, and by 0.2 with 60% more starts, which moved a mean of six sites by 0.1. Most hardly moved, and a few by 1 eV or more. Those starts moved HSE06's vertical levels by 0.4 eV, and formation energies in both HSE06 and r²SCAN by 0.2, apart from two sites in Si₃N₄. Where we compared them, HSE06's gaps of such cells lay from about 1.5 eV under measured ones (SiO₂ and AlN) to about 1 over (Nb₂O₅), so whether a level near an edge is in a real film's gap isn't settled.", "check_against_measurements": "In HSE06, eleven vertical levels in amorphous oxides were 0.9 eV from measured absorption, photoemission and detrapping energies (root mean square), which misses our bar of 0.6, though an absorption also has the attraction that these leave out. The error in a change was 1.2 eV, against 2.1 for predicting none. HSE06's thermodynamic levels in two silicate glasses failed against redox potentials in melts: under 80% of pairs were in order, and changes were worse than predicting none. A melt compensates each charge and these cells don't, and the errors follow the defect's charge, by about 1 eV for each unit.", "definitions": "A level is the Fermi level at which two relaxed charges are equal in energy, whatever barrier lies between them. A vertical level keeps the atoms of its first charge, and has no attraction between electron and hole. Each method's edges are its own highest filled and lowest empty levels of the same cell with nothing added. They can be tail states, and they and the film's own traps can lie on the miscoordinated atoms that a fast quench leaves. U is the level at which a charge gains an electron less that at which it loses one. It is given only at sites where every carrier is on or beside the defect, and the spin on the P changes in both steps with no bond between anions made or broken, so its mean needn't be the difference of the mean levels. A carrier counts as spread if under about half of it lies in a sphere of 15 atoms' volume. So small a cell can't hold a shallow, hydrogen-like state. A state with no unpaired electron is spin-restricted. Each method has its own state of each charge, which is the lowest that it found, except that one with a spread carrier has to be 0.7 eV lower to count, and one with a carrier trapped elsewhere 0.5 eV. Charges that weren't tried can be lower, as the film itself can trap further carriers. A bond is any contact within 0.45 Å of the covalent radii's sum that no third atom bridges at over 80°. Formation energies have the Fermi level at the method's own valence edge, and exchange atoms with black P and fcc Al. They leave out what the glass itself gained, where undoing the defect shows a gain. If the P held all the change, its formal valence would be the charge plus 3. An atom's spin or share is that in its Voronoi cell.", "charges_tried": ["+2", "+1", "0", "−1"], "site": "5 of 6", "place_angstrom": [3.12, 3.59, 9.37], "bonds_of_the_Al_that_was_there_in_r2scan": "O at 1.73, O at 1.77, O at 1.79, O at 1.81 Å", "the_host_cells_atoms_by_number_of_bonds_in_r2scan": {"Al": {"4": 24, "5": 18, "6": 2}, "O": {"2": 4, "3": 58, "4": 4}}, "structure_before_relaxing_made_from_the_r2scan_host": {"lattice_angstrom": [[10.76, 0.053, -0.124], [0.053, 10.451, 0.085], [-0.123, 0.085, 10.452]], "positions_angstrom": {"Al1": [5.57, 2.21, 2.63], "Al2": [6.56, 7.58, 10.44], "Al3": [8.26, 2.24, 7.97], "Al4": [1.29, 0.27, 4.81], "Al5": [3.82, 8.8, 1.04], "Al6": [1.55, 2.89, 6.32], "Al7": [9.18, 9.46, 0.87], "Al8": [4.74, 8.93, 8.48], "Al9": [1.46, 7.59, 5.53], "Al10": [5.71, 5.03, 8.74], "Al11": [4.79, 2.95, 6.31], "Al12": [0.52, 2.79, 3.82], "Al13": [7.01, 4.79, 1.19], "Al14": [9.42, 7.19, 7.05], "Al15": [5.37, 8.27, 4.06], "Al16": [2.75, 3.85, 2.06], "Al17": [10.48, 10.25, 8.64], "Al18": [10.44, 5.08, 5.86], "Al19": [2.83, 6.94, 2.74], "Al20": [4.54, 10.47, 5.92], "Al21": [7.46, 10.22, 8.78], "Al22": [10.41, 4.63, 1.31], "Al23": [8.62, 9.51, 6.16], "Al24": [3.4, 6.16, 10.21], "Al25": [3.14, 4.82, 4.74], "Al26": [5.78, 2.25, 10.0], "Al27": [2.93, 1.21, 8.31], "Al28": [8.92, 5.18, 9.27], "Al29": [6.13, 7.31, 6.44], "Al30": [8.54, 0.95, 3.16], "Al31": [6.01, 5.14, 3.85], "Al32": [3.06, 6.56, 7.48], "Al33": [6.32, 10.14, 1.97], "Al34": [1.05, 0.19, 1.58], "Al35": [1.97, 8.87, 8.66], "Al36": [7.49, 4.44, 6.65], "Al37": [0.41, 7.01, 9.93], "Al38": [7.26, 1.35, 5.45], "Al39": [3.32, 0.72, 3.01], "Al40": [8.61, 3.69, 3.66], "Al41": [7.81, 7.52, 2.64], "Al42": [0.09, 2.44, 9.64], "Al43": [0.0, 8.19, 3.4], "O44": [5.49, 1.46, 5.67], "O45": [1.37, 1.04, 3.14], "O46": [6.76, 8.82, 3.2], "O47": [6.01, 1.39, 1.1], "O48": [0.59, 1.65, 5.54], "O49": [2.71, 6.13, 5.79], "O50": [1.42, 7.17, 3.69], "O51": [3.29, 5.27, 3.04], "O52": [8.05, 2.66, 6.27], "O53": [7.42, 4.56, 4.71], "O54": [8.45, 0.11, 4.7], "O55": [7.04, 1.45, 9.08], "O56": [8.14, 3.91, 8.41], "O57": [0.55, 8.76, 9.71], "O58": [2.18, 8.19, 7.05], "O59": [5.66, 6.67, 4.78], "O60": [8.12, 8.06, 0.96], "O61": [2.06, 6.72, 9.09], "O62": [5.58, 8.93, 0.88], "O63": [3.78, 5.03, 8.49], "O64": [10.69, 9.37, 1.88], "O65": [9.83, 6.63, 8.74], "O66": [9.94, 9.14, 7.24], "O67": [5.09, 0.41, 3.1], "O68": [5.96, 3.98, 10.24], "O69": [1.73, 2.61, 9.02], "O70": [7.2, 2.04, 3.66], "O71": [0.63, 9.15, 4.82], "O72": [3.06, 0.19, 4.79], "O73": [4.6, 7.49, 7.51], "O74": [3.69, 2.42, 2.53], "O75": [8.96, 9.92, 9.63], "O76": [0.31, 1.04, 0.32], "O77": [3.44, 9.02, 9.66], "O78": [9.87, 1.58, 8.32], "O79": [6.56, 5.89, 7.41], "O80": [1.49, 0.12, 8.21], "O81": [6.68, 6.2, 2.35], "O82": [2.82, 10.17, 1.64], "O83": [3.09, 4.43, 0.42], "O84": [3.17, 2.38, 6.88], "O85": [5.46, 9.03, 5.64], "O86": [3.96, 8.22, 3.06], "O87": [7.87, 7.94, 6.38], "O88": [8.11, 0.08, 1.75], "O89": [8.69, 4.37, 1.95], "O90": [10.12, 4.03, 10.1], "O91": [0.2, 6.18, 1.0], "O92": [7.58, 5.92, 10.23], "O93": [5.14, 6.53, 10.01], "O94": [4.21, 10.43, 7.67], "O95": [2.98, 7.2, 1.03], "O96": [8.94, 5.47, 6.64], "O97": [10.19, 4.22, 4.36], "O98": [4.72, 4.14, 5.0], "O99": [0.75, 4.2, 7.04], "O100": [7.59, 0.22, 7.0], "O101": [0.03, 6.78, 6.06], "O102": [9.26, 7.51, 3.5], "O103": [5.93, 3.94, 2.46], "O104": [5.82, 3.59, 7.51], "O105": [4.11, 2.1, 9.4], "O106": [0.99, 3.67, 2.22], "O107": [6.44, 8.82, 8.99], "O108": [2.01, 3.51, 4.68], "O109": [9.7, 2.19, 3.15], "P110": [3.12, 3.59, 9.37]}}, "gap_in_hse06_ev": 5.31, "gap_in_r2scan_ev": 4.22, "levels": [{"charges": "+2/+1", "above_valence_edge_in_hse06_ev": 4.15, "below_conduction_edge_in_hse06_ev": 1.16, "above_valence_edge_in_r2scan_ev": 3.1}, {"charges": "+1/0", "above_valence_edge_in_hse06_ev": 1.57, "below_conduction_edge_in_hse06_ev": 3.74, "above_valence_edge_in_r2scan_ev": 0.79}, {"charges": "0/−1", "above_valence_edge_in_hse06_ev": 4.87, "below_conduction_edge_in_hse06_ev": 0.44, "above_valence_edge_in_r2scan_ev": 3.91}, {"charges": "+2/0", "above_valence_edge_in_hse06_ev": 2.86, "below_conduction_edge_in_hse06_ev": 2.45, "above_valence_edge_in_r2scan_ev": 1.95}], "vertical_levels": [{"from_charge": "+1", "to_charge": "+2", "above_valence_edge_in_hse06_ev": 0.55, "below_conduction_edge_in_hse06_ev": 4.76}, {"from_charge": "+1", "to_charge": "0", "above_valence_edge_in_hse06_ev": 5.1, "below_conduction_edge_in_hse06_ev": 0.22}, {"from_charge": "0", "to_charge": "+1", "above_valence_edge_in_hse06_ev": -0.41, "below_conduction_edge_in_hse06_ev": 5.72, "notes_on_hse06": ["Here it lies within the valence band."]}, {"from_charge": "−1", "to_charge": "0", "above_valence_edge_in_hse06_ev": 2.08, "below_conduction_edge_in_hse06_ev": 3.23}], "u_by_charge_in_hse06_ev": {"+1": -2.58, "0": 3.3}, "states_in_hse06": [{"charge": "+2", "unpaired_electrons": 0, "lowest_of_the_charges_tried_at_fermi_levels": "below 2.86 eV", "formation_energy_in_r2scan_ev": 0.72, "correction_included_in_hse06_ev": 0.78, "bonds_of_the_added_P": "O at 1.50, O at 1.51, O at 1.57, O at 1.59 Å", "unpaired_electrons_tried_in_either_method": [0], "starts": {"HSE06": 2, "r²SCAN": 11}, "largest_force_ev_per_angstrom": 0.019, "relaxed_positions_of_atoms_that_moved_over_0.15_angstrom": {"Al3": [8.11, 2.23, 8.0], "Al10": [6.26, 4.89, 8.91], "Al11": [4.82, 2.96, 6.57], "Al14": [9.52, 7.33, 7.14], "Al16": [2.7, 3.78, 2.34], "Al28": [8.99, 5.24, 9.05], "Al32": [2.97, 6.79, 7.41], "Al36": [7.65, 4.53, 6.51], "Al42": [-0.08, 2.5, 9.73], "O52": [7.86, 2.74, 6.31], "O53": [7.55, 4.68, 4.69], "O56": [7.94, 3.94, 8.46], "O58": [2.14, 8.34, 7.0], "O63": [3.45, 4.68, 8.78], "O65": [9.93, 6.75, 8.8], "O68": [6.07, 3.96, 10.47], "O69": [1.59, 2.99, 9.32], "O79": [6.47, 5.67, 7.25], "O80": [1.5, 0.28, 8.28], "O83": [3.1, 4.23, 0.57], "O92": [7.54, 5.92, 9.99], "O96": [9.11, 5.44, 6.94], "O98": [4.77, 4.2, 5.29], "O104": [5.55, 3.29, 8.11], "O105": [3.79, 2.21, 9.64], "P110": [2.94, 3.55, 9.65]}}, {"charge": "+1", "unpaired_electrons": 1, "carriers": "on or beside the defect", "formation_energy_in_r2scan_ev": 3.82, "correction_included_in_hse06_ev": 0.19, "bonds_of_the_added_P": "O at 1.56, O at 1.58, O at 1.71, O at 1.76 Å", "atoms_with_most_spin": [{"atom": "P110", "spin": 0.51}, {"atom": "O83", "spin": 0.17, "from_the_added_atom_angstrom": 1.7, "bonds": "P at 1.71, Al at 1.80, Al at 1.86 Å"}, {"atom": "O105", "spin": 0.17, "from_the_added_atom_angstrom": 1.8, "bonds": "P at 1.76, Al at 1.80, Al at 1.82 Å"}], "unpaired_electrons_tried_in_either_method": [1], "starts": {"HSE06": 2, "r²SCAN": 16}, "largest_force_ev_per_angstrom": 0.019, "relaxed_positions_of_atoms_that_moved_over_0.15_angstrom": {"Al10": [6.08, 4.97, 8.9], "Al16": [2.66, 3.83, 2.24], "Al17": [10.51, 10.37, 8.75], "Al18": [10.42, 5.03, 6.0], "Al27": [3.04, 1.24, 8.19], "Al28": [8.98, 5.23, 9.04], "Al32": [2.96, 6.82, 7.39], "Al35": [1.99, 9.09, 8.57], "O56": [7.98, 3.89, 8.54], "O58": [2.09, 8.33, 6.97], "O61": [2.15, 6.63, 8.98], "O63": [3.8, 4.56, 8.95], "O65": [9.9, 6.75, 8.8], "O68": [6.06, 3.89, 10.38], "O69": [1.96, 2.75, 9.31], "O76": [0.38, 1.0, 0.16], "O80": [1.52, 0.32, 8.19], "O83": [2.85, 4.47, 0.56], "O92": [7.52, 5.89, 10.07], "O96": [9.01, 5.41, 6.98], "O99": [0.72, 4.04, 7.11], "O105": [4.22, 2.03, 9.31], "P110": [3.28, 3.41, 9.87]}}, {"charge": "0", "unpaired_electrons": 0, "carriers": "on or beside the defect", "lowest_of_the_charges_tried_at_fermi_levels": "above 2.86 eV and below 4.87 eV", "formation_energy_in_r2scan_ev": 4.62, "bonds_of_the_added_P": "O at 1.57, O at 1.63, O at 1.67 Å", "other_minima": [{"uncorrected_energy_over_this_in_hse06_ev": 1.35, "unpaired_electrons": 0}], "unpaired_electrons_tried_in_either_method": [0, 2], "starts": {"HSE06": 2, "r²SCAN": 33}, "largest_force_ev_per_angstrom": 0.047, "relaxed_positions_of_atoms_that_moved_over_0.15_angstrom": {"Al10": [5.55, 4.97, 8.73], "Al11": [4.73, 2.9, 6.52], "Al16": [2.74, 3.77, 2.23], "Al24": [3.4, 6.02, 10.06], "Al26": [5.72, 2.38, 9.84], "Al36": [7.62, 4.5, 6.54], "Al42": [-0.1, 2.42, 9.71], "O52": [7.85, 2.69, 6.29], "O63": [3.78, 5.24, 8.43], "O69": [1.62, 2.73, 9.27], "O74": [3.75, 2.43, 2.76], "O79": [6.4, 5.64, 7.26], "O83": [3.14, 4.19, 0.42], "O84": [3.07, 2.27, 6.93], "O95": [3.03, 7.03, 0.99], "O98": [4.74, 4.14, 5.27], "O104": [5.49, 3.21, 8.04], "O105": [3.82, 1.97, 9.65], "P110": [2.62, 2.7, 10.48]}}, {"charge": "−1", "unpaired_electrons": 1, "carriers": "on or beside the defect", "lowest_of_the_charges_tried_at_fermi_levels": "above 4.87 eV", "formation_energy_in_r2scan_ev": 8.52, "correction_included_in_hse06_ev": 0.21, "bonds_of_the_added_P": "O at 1.58, O at 1.64, Al at 2.64 Å", "atoms_with_most_spin": [{"atom": "P110", "spin": 0.55}], "unpaired_electrons_tried_in_either_method": [1], "starts": {"HSE06": 2, "r²SCAN": 23}, "largest_force_ev_per_angstrom": 0.04, "relaxed_positions_of_atoms_that_moved_over_0.15_angstrom": {"Al7": [9.26, 9.63, 0.83], "Al10": [5.5, 4.97, 8.77], "Al11": [4.68, 2.87, 6.57], "Al26": [5.66, 2.38, 9.85], "Al27": [2.92, 0.99, 8.23], "Al36": [7.6, 4.5, 6.55], "Al42": [-0.17, 2.37, 9.75], "O52": [7.8, 2.69, 6.32], "O63": [3.76, 5.28, 8.45], "O69": [1.57, 2.53, 9.37], "O74": [3.74, 2.46, 2.75], "O76": [-0.06, 0.94, 0.45], "O79": [6.38, 5.62, 7.29], "O82": [2.82, 10.07, 1.76], "O83": [3.14, 4.55, 0.55], "O84": [3.03, 2.23, 6.98], "O90": [9.98, 3.99, 10.17], "O98": [4.72, 4.11, 5.34], "O99": [0.62, 4.06, 7.13], "O104": [5.39, 3.19, 8.11], "O105": [3.8, 1.66, 9.7], "P110": [2.51, 2.15, 10.58]}}]}